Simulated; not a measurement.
{"material": "amorphous SiO₂/largely crystalline HfO₂ with an oxide layer of 75% Na and 25% Tb", "family": "dipole layers between amorphous silica and largely crystalline hafnia", "design": {"dopant": "Na", "codopant": "Tb", "share": 25}, "added_cations_1e14_per_cm2": {"Na": 5.44, "Tb": 1.81}, "method": "Learned potentials made this structure. NEP89 quenched the two films, and PET-MAD relaxed them, and then, with every mass set to 25 u, melted the middle of the stack at 5000 K, held it at 3200 K for 4.5 ps, cooled it to 1400 K in 9 ps and then to 100 K, and relaxed it. r²SCAN in our DFT code at 500 eV (PAW, Γ point, dipole correction) then relaxed it for up to 12 steps, towards 0.12 eV/Å. Atoms tagged 0 stayed where the potentials put them, and those tagged 2 moved as one body. The undoped stacks' and crystalline oxides' values were calculated beforehand in our DFT code, with the same PAW files. A threshold shift is the vacuum step of a blank, which is the same stack with a layer of HfO₂, less this stack's. The learned potential is poor for open 4f shells, so it melted Y in place of Tb, and only the DFT relaxation tells the two apart. There Tb is trivalent, with its 4f electrons held in the core, so their levels are left out of the gap.", "check_against_measurements": "This method missed its check: for six elements, differences between mean shifts were 0.32 V off, where 0.25 was allowed and predicting no change gives 0.44. That supports a large change's direction, and not its size. The other quantities are unchecked. No measured shift was compared for Na. No measured shift was compared for Tb.", "limits": "There is no silicon channel, gate metal or fixed charge, and the layer was put at the interface by hand. The potentials have no explicit long-range electrostatics. PET-MAD's energies favour large dipoles more than r²SCAN's do, so it probably exaggerates differences between layers. The slab's free faces can set its gap. The melt's height is fixed by an assumed volume for each oxide, which the added thickness mostly repeats.", "note": "This is one small glass. Its step scatters from glass to glass by 0.6 to 1.2 V, depending on the layer, so only the mean of many is a prediction. A state's shares are as our DFT code divides it among the atoms, and another division would give other shares.", "caution": "Some of these results are doubtful; see the notes after them.", "zero_of_the_shifts": "The blank only adds HfO₂ to HfO₂, which should shift nothing, yet its vacuum step lies 0.26 ± 0.05 V from that of the stack with no layer, for an unknown cause. So the zero of these shifts is unsure by about that much, and those from the blank were mostly more negative than the measured ones.", "threshold_shift_of_all_cells_V": {"mean": -1.317, "standard_error": 0.083, "cells": 126, "mean_from_the_stack_with_no_layer": -1.059}, "r2SCAN": {"vacuum_step_hafnia_less_silica_eV": -0.784, "slab_gap_eV": 4.225, "highest_filled_state_shares": {"O": 0.95, "Si": 0.0, "Hf": 0.05, "Tb": 0.0, "Na": 0.0}, "lowest_empty_state_shares": {"O": 0.58, "Si": 0.13, "Hf": 0.09, "Tb": 0.07, "Na": 0.12}, "threshold_shift_V": -1.219, "largest_force_left_eV_per_angstrom": 0.066, "dopants": {"Na": {"effective_coordination_number": 4.42, "oxygen_bond_angstrom": 2.42, "share_of_its_oxygens_on_Si": 0.75, "share_of_its_oxygens_on_Hf": 0.46}, "Tb": {"effective_coordination_number": 4.51, "oxygen_bond_angstrom": 2.224, "share_of_its_oxygens_on_Si": 0.8, "share_of_its_oxygens_on_Hf": 0.4}}, "Si_O_Si_bridges": 42, "oxygens_on_one_Si": 13, "O_O_bonds": 0}, "structure_from_the_learned_potentials": {"cell_angstrom": [10.5, 10.5, 29.0], "elements": "O O Si O Si Si Si O O O O Si O O O O O O O Si O Si O Si O Si Si O O Si O Si O O O O O Si O O Si O Si Si O O Si O O O O Si Si O O O Si O Si O O O O O O O O Si O Si Si O Hf O O Hf O Hf O O Hf O Hf O O O O O Hf Hf O O Hf O O O O Hf O O Hf O O O O O O O Hf Hf O O O O Hf O Hf O Hf Hf O O Hf Hf Hf O O Hf O O Hf O Hf O O O O Hf O Hf O O O O O Tb Na Na O Na Na O Na Tb Na O O O", "tags": "01110001101101101001010101101101101111000100010111111011000110001001110122111111122221211221121121211211112212212122222112221121222221112211212111111111111111", "positions_angstrom": [[1.367, 3.552, 9.151], [9.662, 2.884, 10.212], [6.712, 5.097, 9.702], [5.448, 4.736, 13.211], [2.68, 0.043, 7.356], [1.785, 3.06, 7.654], [7.221, 2.867, 6.04], [6.244, 7.262, 13.141], [1.258, 9.028, 11.789], [1.906, 1.447, 7.588], [6.776, 9.693, 11.713], [2.533, 7.837, 12.045], [5.672, 4.278, 8.743], [1.353, 3.2, 15.945], [3.789, 6.638, 12.474], [3.459, 10.0, 8.702], [5.912, 2.962, 15.288], [0.466, 3.497, 6.729], [2.461, 7.602, 8.681], [4.212, 9.815, 16.531], [6.526, 1.433, 5.638], [1.252, 4.74, 15.44], [8.234, 2.994, 7.392], [7.712, 10.302, 10.586], [9.153, 5.465, 6.662], [5.333, 6.16, 12.353], [8.201, 2.698, 10.858], [6.089, 9.77, 6.872], [7.463, 1.387, 10.37], [6.342, 1.347, 15.654], [8.081, 5.749, 8.98], [0.436, 10.037, 10.844], [1.011, 1.13, 10.762], [5.876, 3.805, 6.252], [0.805, 0.082, 14.06], [1.397, 6.529, 11.93], [5.88, 6.02, 10.783], [0.744, 2.736, 10.428], [10.291, 7.312, 7.975], [7.688, 7.738, 7.45], [4.943, 3.433, 7.563], [1.056, 8.233, 15.339], [8.811, 6.591, 7.783], [9.366, 3.856, 6.509], [3.839, 0.305, 6.208], [3.597, 8.442, 10.854], [5.399, 0.698, 6.604], [1.32, 3.64, 11.677], [9.868, 4.939, 12.69], [9.841, 2.752, 14.325], [2.924, 8.693, 13.504], [1.024, 5.054, 12.493], [8.982, 3.75, 13.449], [5.242, 8.067, 8.662], [7.336, 4.001, 10.665], [10.141, 1.204, 17.948], [3.756, 8.474, 9.234], [8.5, 3.417, 5.12], [6.584, 8.789, 8.04], [9.301, 10.151, 11.145], [1.827, 4.774, 13.886], [1.533, 9.385, 7.059], [3.312, 3.668, 7.353], [7.314, 9.8, 9.088], [5.042, 0.765, 16.521], [0.505, 9.265, 9.452], [5.182, 1.82, 7.795], [1.794, 9.464, 14.565], [8.34, 2.628, 12.462], [6.211, 4.479, 14.648], [1.046, 8.33, 8.238], [10.305, 5.468, 15.383], [8.488, 9.642, 22.346], [4.99, 0.577, 23.873], [8.322, 6.159, 16.779], [10.013, 7.324, 16.298], [1.487, 9.317, 20.145], [4.977, 5.421, 18.782], [8.487, 9.449, 20.12], [3.599, 9.369, 17.945], [8.542, 10.435, 18.283], [10.235, 5.51, 22.064], [1.484, 4.39, 22.35], [3.238, 0.254, 22.061], [3.236, 5.501, 22.055], [8.421, 8.168, 15.323], [10.238, 0.259, 22.053], [6.719, 4.144, 18.353], [1.746, 5.455, 18.538], [6.738, 6.977, 23.446], [1.486, 0.576, 23.874], [7.714, 1.312, 16.572], [6.819, 7.487, 16.356], [1.483, 3.018, 23.824], [9.963, 8.94, 17.903], [2.101, 5.638, 16.452], [4.983, 3.019, 23.828], [10.287, 2.595, 19.699], [3.236, 2.975, 21.868], [1.609, 6.873, 19.97], [6.662, 2.734, 19.809], [8.485, 5.829, 23.88], [6.462, 0.457, 14.323], [8.486, 6.912, 19.888], [6.438, 6.711, 18.225], [1.605, 1.667, 19.586], [10.236, 8.232, 21.867], [6.737, 8.231, 21.863], [8.453, 5.368, 18.632], [10.238, 6.98, 23.452], [4.987, 5.828, 23.869], [10.436, 6.456, 18.187], [10.238, 2.983, 21.866], [8.507, 4.057, 20.278], [3.238, 6.974, 23.443], [3.237, 8.227, 21.859], [10.238, 1.726, 23.448], [6.739, 0.258, 22.056], [6.738, 1.724, 23.451], [3.276, 2.673, 19.829], [8.281, 1.555, 19.564], [8.488, 0.576, 23.874], [1.487, 9.641, 22.345], [3.237, 1.724, 23.452], [10.368, 7.984, 19.738], [4.99, 4.13, 20.322], [8.486, 8.271, 23.819], [3.339, 8.204, 19.716], [4.986, 8.269, 23.817], [8.489, 3.018, 23.821], [4.986, 4.386, 22.349], [6.738, 5.506, 22.058], [8.487, 4.393, 22.351], [2.919, 10.191, 15.57], [4.984, 1.726, 19.435], [5.006, 6.85, 20.203], [1.489, 8.27, 23.818], [4.988, 9.64, 22.345], [7.049, 9.078, 17.83], [6.658, 8.139, 19.756], [1.489, 5.828, 23.875], [9.985, 3.926, 18.189], [6.732, 2.979, 21.87], [3.42, 6.645, 18.303], [5.801, 5.695, 15.65], [5.456, 9.278, 13.315], [3.556, 6.759, 15.12], [1.488, 10.431, 18.086], [1.413, 4.136, 20.146], [8.502, 6.856, 13.278], [3.613, 2.746, 16.411], [5.102, 8.67, 15.711], [8.996, 0.395, 13.602], [9.721, 2.648, 16.444], [1.444, 2.138, 13.698], [5.049, 9.353, 20.238], [3.379, 4.017, 18.31], [7.813, 4.536, 14.267]]}, "structure_after_r2SCAN": {"cell_angstrom": [10.5, 10.5, 29.0], "elements": "O O Si O Si Si Si O O O O Si O O O O O O O Si O Si O Si O Si Si O O Si O Si O O O O O Si O O Si O Si Si O O Si O O O O Si Si O O O Si O Si O O O O O O O O Si O Si Si O Hf O O Hf O Hf O O Hf O Hf O O O O O Hf Hf O O Hf O O O O Hf O O Hf O O O O O O O Hf Hf O O O O Hf O Hf O Hf Hf O O Hf Hf Hf O O Hf O O Hf O Hf O O O O Hf O Hf O O O O O Tb Na Na O Na Na O Na Tb Na O O O", "tags": "01110001101101101001010101101101101111000100010111111011000110001001110122111111122221211221121121211211112212212122222112221121222221112211212111111111111111", "positions_angstrom": [[1.367, 3.552, 9.151], [9.743, 2.927, 10.315], [6.735, 5.073, 9.715], [5.729, 4.79, 13.348], [2.68, 0.043, 7.356], [1.785, 3.06, 7.654], [7.221, 2.867, 6.04], [6.587, 7.266, 13.198], [1.35, 9.025, 11.821], [1.906, 1.447, 7.588], [6.807, 9.651, 11.673], [2.725, 7.885, 12.098], [5.672, 4.278, 8.743], [1.765, 3.114, 15.838], [4.089, 6.794, 12.636], [3.459, 10.0, 8.702], [6.299, 2.968, 15.331], [0.466, 3.497, 6.729], [2.461, 7.602, 8.681], [4.684, 9.834, 16.564], [6.526, 1.433, 5.638], [1.721, 4.678, 15.404], [8.234, 2.994, 7.392], [7.782, 10.268, 10.594], [9.153, 5.465, 6.662], [5.59, 6.199, 12.461], [8.277, 2.705, 10.933], [6.089, 9.77, 6.872], [7.601, 1.363, 10.442], [6.768, 1.357, 15.675], [8.081, 5.749, 8.98], [0.496, 10.005, 10.867], [1.059, 1.11, 10.765], [5.876, 3.805, 6.252], [1.102, 0.092, 14.308], [1.689, 6.522, 11.971], [5.987, 5.998, 10.852], [0.821, 2.727, 10.457], [10.291, 7.312, 7.975], [7.688, 7.738, 7.45], [4.943, 3.433, 7.563], [1.62, 8.178, 15.41], [8.811, 6.591, 7.783], [9.366, 3.856, 6.509], [3.839, 0.305, 6.208], [3.668, 8.411, 10.832], [5.399, 0.698, 6.604], [1.511, 3.62, 11.652], [10.144, 4.968, 12.728], [10.128, 2.731, 14.264], [3.177, 8.874, 13.435], [1.294, 5.034, 12.5], [9.244, 3.781, 13.481], [5.242, 8.067, 8.662], [7.352, 3.93, 10.61], [10.672, 1.208, 17.923], [3.756, 8.474, 9.234], [8.5, 3.417, 5.12], [6.584, 8.789, 8.04], [9.361, 10.076, 11.181], [2.186, 4.709, 13.819], [1.533, 9.385, 7.059], [3.312, 3.668, 7.353], [7.314, 9.8, 9.088], [5.494, 0.781, 16.581], [0.505, 9.265, 9.452], [5.182, 1.82, 7.795], [2.185, 9.507, 14.662], [8.411, 2.762, 12.534], [6.564, 4.516, 14.748], [1.046, 8.33, 8.238], [10.806, 5.458, 15.435], [9.076, 9.634, 22.338], [5.578, 0.57, 23.866], [8.833, 6.201, 16.804], [10.505, 7.335, 16.312], [2.048, 9.31, 20.143], [5.543, 5.412, 18.732], [9.062, 9.464, 20.112], [4.075, 9.363, 17.964], [9.088, 10.436, 18.292], [10.824, 5.502, 22.057], [2.072, 4.383, 22.342], [3.826, 0.246, 22.054], [3.825, 5.493, 22.048], [8.923, 8.185, 15.309], [10.826, 0.251, 22.046], [7.326, 4.156, 18.337], [2.301, 5.417, 18.521], [7.326, 6.969, 23.439], [2.074, 0.568, 23.867], [8.173, 1.313, 16.539], [7.326, 7.52, 16.383], [2.072, 3.01, 23.816], [10.5, 8.939, 17.891], [2.666, 5.462, 16.421], [5.571, 3.012, 23.82], [10.877, 2.596, 19.687], [3.824, 2.968, 21.86], [2.173, 6.852, 19.951], [7.241, 2.754, 19.803], [9.073, 5.822, 23.873], [6.829, 0.444, 14.352], [9.067, 6.921, 19.886], [6.983, 6.743, 18.237], [2.187, 1.674, 19.552], [10.825, 8.225, 21.86], [7.325, 8.223, 21.856], [9.055, 5.375, 18.646], [10.826, 6.972, 23.445], [5.575, 5.82, 23.862], [11.004, 6.46, 18.172], [10.826, 2.975, 21.859], [9.102, 4.067, 20.269], [3.826, 6.967, 23.435], [3.825, 8.219, 21.851], [10.827, 1.718, 23.44], [7.327, 0.25, 22.049], [7.326, 1.716, 23.444], [3.877, 2.656, 19.822], [8.852, 1.575, 19.554], [9.077, 0.568, 23.866], [2.075, 9.633, 22.338], [3.826, 1.716, 23.444], [10.947, 7.985, 19.732], [5.574, 4.137, 20.299], [9.075, 8.264, 23.812], [3.895, 8.17, 19.71], [5.575, 8.261, 23.81], [9.077, 3.01, 23.814], [5.575, 4.379, 22.341], [7.326, 5.498, 22.05], [9.076, 4.385, 22.344], [3.408, 10.201, 15.573], [5.587, 1.716, 19.458], [5.552, 6.83, 20.18], [2.078, 8.262, 23.811], [5.577, 9.633, 22.338], [7.598, 9.092, 17.822], [7.211, 8.138, 19.759], [2.078, 5.821, 23.868], [10.597, 3.942, 18.181], [7.32, 2.971, 21.863], [3.965, 6.625, 18.26], [6.2, 5.702, 15.803], [5.673, 9.264, 13.399], [4.0, 6.826, 15.332], [2.005, 10.439, 18.086], [1.995, 4.132, 20.141], [8.868, 6.966, 13.247], [4.012, 2.768, 16.365], [5.559, 8.669, 15.766], [9.29, 0.285, 13.882], [10.16, 2.66, 16.431], [1.741, 2.11, 13.673], [5.621, 9.341, 20.222], [3.951, 3.985, 18.297], [8.162, 4.614, 14.368]]}, "notes_on_the_results": {"known_limit": "Where our DFT code holds a lanthanide's 4f shell in the core, it uses pslibrary's PAW files with an added f projector. That projector was set by agreement with VASP, so a repeat in VASP isn't wholly independent. "}, "run_times": ["melt and quench of 2 cells with the learned potential PET-MAD, 64 runs (158 atoms): 2,491 to 6,196 s each on 4 vCPUs (AMD EPYC, Intel Xeon).", "r²SCAN relaxation in our DFT code, 127 runs (158 atoms): 100 to 1,220 s each on 16 vCPUs (AMD EPYC, Intel Xeon).", "HSE06 single point in our DFT code, 4 runs (158 atoms): 748 to 918 s each on 16 vCPUs (Intel Xeon)."]}